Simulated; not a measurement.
{"formula": "ZnPO3F", "space_group": "P-1", "property": "band gap under pressure", "method": {"name": "r²SCAN, from cells of slightly less and more volume with the shape and atoms relaxed, at 0 K", "program": "dft", "known_error": "In our tests of r²SCAN on nine mostly stiff crystals without moments, the gap's dE/d ln V was on average 1.0 eV from the measured one and its dE/dP 7 meV per GPa, though a soft crystal's error per GPa can be many times that."}, "notes": ["The remaining notes are on the crystal's structure and ground state.", "The gap in r²SCAN is typically 20 to 30% too narrow, by our tests."], "caution": "Some of these results are doubtful; see the notes after them.", "structure": {"cell": {"a": 6.357, "b": 9.397, "c": 9.881, "alpha": 64.63, "beta": 73.1, "gamma": 71.95}, "sites": [["Zn", "2i", 0.0013, 0.0922, 0.3241], ["Zn", "2i", 0.2598, 0.3645, 0.2083], ["Zn", "2i", 0.4211, 0.3631, 0.4836], ["P", "2i", 0.0747, 0.7028, 0.4701], ["P", "2i", 0.2634, 0.5508, 0.852], ["P", "2i", 0.433, 0.9898, 0.7459], ["O", "2i", 0.0573, 0.6648, 0.7855], ["O", "2i", 0.072, 0.8635, 0.4734], ["O", "2i", 0.1294, 0.3657, 0.429], ["O", "2i", 0.2584, 0.5339, 0.0101], ["O", "2i", 0.2652, 0.9259, 0.72], ["O", "2i", 0.2946, 0.5821, 0.5018], ["O", "2i", 0.331, 0.1252, 0.2564], ["O", "2i", 0.4483, 0.1611, 0.6497], ["O", "2i", 0.4813, 0.5927, 0.7421], ["F", "2i", 0.0618, 0.7372, 0.3044], ["F", "2i", 0.2595, 0.3841, 0.8562], ["F", "2i", 0.3592, 0.9806, 0.9135]], "relaxed_in": "r²SCAN", "starting_structure": "a guess, made by putting other elements into another crystal's structure, and relaxing or resizing it with learned potentials"}, "values": {"gap_slope_with_pressure_meV_per_GPa": null, "gap_slope_with_log_volume_eV": null, "least_direct_gap_slope_with_log_volume_eV": null, "hydrostatic_bulk_modulus_GPa": null}, "ground_state": {"method": "r²SCAN", "program": "dft", "energy_above_hull_meV_per_atom": 0, "band_gap_eV": 4.84, "magnetic_order": "none"}, "notes_on_the_results": {"notes": ["Under pressure the cell's shape doesn't follow smoothly, so the numbers that follow may be far off, and don't count as results. With 2% less and more volume (steps of 0.02 in ln V), and the shape and atoms relaxed, the pressure changes by +0.42 and +0.01 GPa, which is a bulk modulus of 10.2 GPa. Each 1% of volume changes a by −0.26%, b by −0.02% and c by 1.07%, and the angles too. The r²SCAN gap changes by −6 meV when squeezed and by +1 meV when stretched, so dE/d ln V is 0.18 eV and dE/dP is −17.3 meV per GPa. The least direct gap changes by −16 meV when squeezed and by +13 meV when stretched, so its dE/d ln V is 0.71 eV and its dE/dP is −69.6 meV per GPa."]}, "run_times": {"this_property": ["r²SCAN relaxation in a fixed cell, 11 runs (36 atoms, 80 k-points): from 72 s (6 steps) to 7.0 min (11 steps) on 16 vCPUs, summing to 30 min.", "r²SCAN single point with band energies, 3 runs (36 atoms, 24 k-points, bands at 80 k-points): 17 to 50 s each on 16 vCPUs, summing to 1.9 min.", "Together these used 8.6 vCPU-hours."]}}